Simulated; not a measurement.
{"formula": "La3Si2", "space_group": "P4/mbm", "property": "relaxed structure and ground state", "method": {"name": "vdW-DF-cx", "program": "VASP 6.6.1", "in_general": "The crystal is relaxed with density functional theory in VASP, a plane-wave PAW code, using vdW-DF-cx, a nonlocal van der Waals functional, with spin. DFT starts from a learned potential's guess (PET-MAD or PET-OMat) where that lies near the starting structure, and from the starting structure too where the guess goes far. A few collinear magnetic orders are tried wherever a moment survives, and the relaxation keeps the starting symmetry unless such an order lowers it. All this is at 0 K, for perfectly ordered crystals, without zero-point energy, spin–orbit coupling or a Hubbard U. VASP gives the energies, forces and stresses, and our own optimiser moves the atoms and the cell, with the stress corrected for the finite cutoff."}, "structure": {"cell": {"a": 7.849, "c": 4.374}, "sites": [["La", "2a", 0, 0, 0], ["La", "4h", 0.1769, 0.6769, 0.5], ["Si", "4g", 0.39, 0.89, 0]], "relaxed_in": "vdW-DF-cx", "starting_structure": "a calculated one from the Materials Project", "before_relaxation": {"space_group": "P4/mbm", "cell": {"a": 7.956, "c": 4.459}, "sites": [["La", "2a", 0, 0, 0], ["La", "4h", 0.1759, 0.6759, 0.5], ["Si", "4g", 0.391, 0.891, 0]]}}, "values": {"volume_Å3_per_atom": 26.95, "density_g_per_cm3": 5.83, "formation_energy_eV_per_atom": -0.665, "band_gap_eV": 0.0, "magnetic_order": "none"}, "notes_on_the_results": {"notes": ["Relaxed La₃Si₂: space group P4/mbm, 10 atoms in the primitive cell, 26.95 Å³ per atom, 5.83 g/cm³", "Neighbours: La1 has 4 Si at 3.18 Å and 8 La at 3.63 Å. La2 has 6 Si (4 at 3.18 and 2 at 3.22 Å) and 5 La (4 at 3.63 and 1 at 3.93 Å). Si has 1 Si at 2.44 Å and 8 La (6 at 3.18 and 2 at 3.22 Å).", "Formation energy: −0.665 eV per atom, from double hcp La (space group P6_3/mmc) and Si (space group Fd-3m).", "Magnetism: no moments. No lower state came from starting with parallel or opposed spins.", "Band gap (vdW-DF-cx): none, so it is a metal. The density of states at the Fermi level, averaged over about 0.1 eV, is 1.27 per eV per atom."]}, "run_times": {"this_calculation": ["VASP, vdW-DF-cx single point, 8 runs (10 atoms): from 42 s (108 k-points, light settings) to 2.2 min (80 k-points, spin-polarised, light settings) on 16 vCPUs, summing to 13 min.", "VASP, vdW-DF-cx single point, 3 runs (20 atoms, 54 k-points, spin-polarised, light settings): 2.7 to 3.2 min each on 32 vCPUs, summing to 9.1 min.", "The learned potential PET-OMat, finite-difference Hessian to precondition DFT's relaxation (10 atoms): 10 s on 4 vCPUs (AMD EPYC).", "VASP, vdW-DF-cx relaxation (10 atoms, 72 k-points, 4 steps): 6.9 min on 16 vCPUs (AMD EPYC).", "VASP, vdW-DF-cx single point with band energies (10 atoms, 160 k-points, bands at 54 k-points): 8.7 min on 16 vCPUs (Intel Xeon).", "Together these used 12 vCPU-hours."]}}